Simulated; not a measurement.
{"formula": "C12H4Cl4S4", "space_group": "P2_1/c", "property": "refractive index and optical absorption", "method": {"name": "r²SCAN+rVV10 by independent particles, moved to HSE06's gap, without excitons, local fields, phonons or spin–orbit coupling", "program": "dft", "known_error": "In our tests on three crystals of molecules or rare-gas atoms the refractive index was 6 to 9% too high, partly because their relaxed cells are denser than the measured ones."}, "notes": ["Local fields, which are strong in a molecule or a molecular ion, would lower the index most along its bonds, and can halve the birefringence.", "The onsets rest on HSE06's gap, which is too narrow in such crystals, and leave out excitons, which lower a real edge and so take back much of that error, or reverse it. In our two tests, that gap lay 0.3 and 0.4 eV above the measured edge of absorption.", "The remaining notes are on the crystal's structure and ground state.", "In a crystal of molecules, the gap in r²SCAN+rVV10 was typically 35 to 45% narrower than by G₀W₀ in our tests."], "values": {"refractive_index_at_long_wavelengths": 2.02, "electronic_permittivity": 4.1, "refractive_index_at_589_nm": 2.11, "refractive_index_at_589_nm_by_polarisation": {"at 22° from a": 1.78, "along b": 2.24, "at 26° from c": 2.27}, "birefringence_at_long_wavelengths": 0.416, "birefringence_at_589_nm": 0.489, "abbe_number": 15, "onset_of_direct_absorption_at_1_per_μm_eV": 3.22, "onset_above_band_gap_eV": 0.07, "onset_of_direct_absorption_at_10_per_μm_eV": 3.64, "direct_absorption_at_589_nm_per_μm": 0, "efficiency_of_an_ideal_solar_cell_0.5_μm_thick_by_direct_absorption_percent": 2.3}, "structure": {"cell": {"a": 4.12, "b": 13.883, "c": 12.149, "beta": 94.09}, "sites": [["C", "4e", 0.0389, 0.1357, 0.0868], ["C", "4e", 0.1474, 0.0643, 0.1642], ["C", "4e", 0.1453, 0.2309, 0.1039], ["C", "4e", 0.3498, 0.2437, 0.6952], ["C", "4e", 0.3524, 0.0919, 0.2558], ["C", "4e", 0.4508, 0.187, 0.2715], ["H", "4e", 0.3912, 0.7065, 0.157], ["H", "4e", 0.431, 0.17, 0.706], ["S", "4e", 0.0197, 0.5573, 0.6527], ["S", "4e", 0.258, 0.6109, 0.5216], ["Cl", "4e", 0.024, 0.1773, 0.5142], ["Cl", "4e", 0.4976, 0.0102, 0.3549]], "relaxed_in": "r²SCAN+rVV10", "starting_structure": "a measured one from the Crystallography Open Database"}, "ground_state": {"method": "r²SCAN+rVV10", "program": "dft", "energy_above_hull_meV_per_atom": 248, "magnetic_order": "none"}, "notes_on_the_results": {"notes": ["Every transition is moved up by 0.85 eV, which makes the least direct gap 3.16 eV, as in HSE06. That is also its band gap.", "The transition across r²SCAN+rVV10's least direct gap, at Γ, is forbidden or nearly so: its Kane energy 2|p|²/m is under 0.01 eV. The first transition at that point whose mean Kane energy is 1 eV or more lies 1.72 eV higher.", "Some polarisation reaches 1 per μm at 3.20 eV, and at 3.59 eV all of them do, a spread of 0.39 eV. The first polarisation lies at 18° from c and the last at 14° from a, 89° apart. In between, the strongest absorption falls back to 0.64 per μm, at 3.42 eV.", "Up to 10 eV, the mean ε₂, smoothed by 0.1 eV, has peaks of 2.5 at 3.8 eV, 6.3 at 5.3 eV and 3.7 at 6.6 eV.", "Sunlight (AM1.5G) offers 1.2 mA/cm² above the band gap of 3.16 eV, of which a film 500 nm thick on a mirror, with no reflection at its front, absorbs 0.9. With only the radiative loss of a perfect absorber with that gap, a film's efficiency would be 2.3%."]}, "run_times": {"this_property": ["HSE06 single point with band energies (48 atoms, 12 k-points, bands at 4 k-points): 52 s on 32 vCPUs (Intel Xeon).", "r²SCAN+rVV10 single point with independent-particle optics (48 atoms, 24 k-points, 12-point k-mesh for the optics, 250 bands, k·p interpolation between the k-points): 49 s on 16 vCPUs (Intel Xeon).", "r²SCAN+rVV10 single point with independent-particle optics (48 atoms, 24 k-points, 1 k-point for the optics, 69 empty bands): 48 s on 16 vCPUs (Intel Xeon).", "Together these used 54 vCPU-minutes."]}}